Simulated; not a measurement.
{"formula": "BaB4O7", "space_group": "Pmn2_1", "property": "refractive index and optical absorption", "method": {"name": "r²SCAN by independent particles, moved to HSE06's gap, without excitons, local fields, phonons or spin–orbit coupling", "program": "dft", "known_error": "In our tests on 54 crystals with direct gaps over 1.2 eV, it missed the refractive index measured below the gap by 3% on average, while Abbe numbers were about a quarter too high, and absorption near the edge was often only half the measured."}, "notes": ["The onsets share the error of HSE06's gap. In our tests on 19 crystals other than halides to which it gave over 6 eV, HSE06 missed the measured gap, mostly an edge of absorption, by 0.65 eV on average, and was usually too narrow.", "Coordinates of k are in the reciprocal axes of the conventional cell.", "The remaining notes are on the crystal's structure and ground state.", "The gap in r²SCAN is typically 20 to 30% too narrow, by our tests."], "structure": {"cell": {"a": 10.951, "b": 4.52, "c": 4.301}, "sites": [["Ba", "2a", 0, 0.2199, 0], ["B", "4b", 0.1232, 0.6752, 0.4689], ["B", "4b", 0.2481, 0.8219, -0.0026], ["O", "2a", 0, 0.7529, 0.5701], ["O", "4b", 0.1377, 0.7347, 0.1404], ["O", "4b", 0.1482, 0.3656, 0.5344], ["O", "4b", 0.2174, 0.8766, 0.6441]], "relaxed_in": "r²SCAN", "starting_structure": "a calculated one from the Alexandria database"}, "values": {"refractive_index_at_long_wavelengths": 1.74, "electronic_permittivity": 3.03, "refractive_index_at_589_nm": 1.75, "birefringence_at_long_wavelengths": 0.002, "birefringence_at_589_nm": 0.002, "abbe_number": 97, "onset_of_direct_absorption_at_1_per_μm_eV": 9.13, "onset_above_band_gap_eV": 0.4, "onset_of_direct_absorption_at_10_per_μm_eV": 9.56, "direct_absorption_at_589_nm_per_μm": 0, "efficiency_of_an_ideal_solar_cell_0.5_μm_thick_by_direct_absorption_percent": 0.0}, "measured": ["Measured on BaB4O7 (P21/c): refractive index 1.594 (powder, at 589 nm, least principal value, grain immersion in white light).", "Measured on BaB4O7 (P21/c): refractive index 1.666 (powder, at 589 nm, greatest principal value, grain immersion in white light)."], "ground_state": {"method": "r²SCAN", "program": "dft", "energy_above_hull_meV_per_atom": 0, "magnetic_order": "none"}, "notes_on_the_results": {"notes": ["Every transition is moved up by 1.19 eV, which makes the least direct gap 9.10 eV, as in HSE06. The band gap in HSE06 is 8.73 eV, and without phonons nothing is absorbed between the two.", "The transition across r²SCAN's least direct gap, at a point near k = (0, 0.26, 0.21), is weak: its Kane energy 2|p|²/m is 0.08 eV, as a mean over polarisations (0.00 along a, 0.09 along b and 0.14 along c). The first transition at that point whose mean Kane energy is 1 eV or more lies 1.57 eV higher.", "The polarisations' onsets lie close together: their spread, from where one reaches 1 per μm to where all do, is 0.05 eV.", "Up to 16 eV, the mean ε₂, smoothed, has peaks of 3.8 at 11.7 eV, 3.8 at 13.1 eV and 3.8 at 14.8 eV."]}, "run_times": {"this_property": ["HSE06 single point with band energies (24 atoms, 24 k-points, bands at 8 k-points): 34 s on 16 vCPUs (AMD EPYC).", "r²SCAN single point with independent-particle optics, 2 runs (24 atoms, 80 k-points): 31 s (1 k-point for the optics, 56 empty bands) and 11 min (75 empty bands) on 4 vCPUs (AMD EPYC).", "Together these used 55 vCPU-minutes."]}}